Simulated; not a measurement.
{"formula": "BaGa2O4", "space_group": "Cmc2_1", "property": "spontaneous polarisation and its reversal", "method": {"name": "r²SCAN, by the Berry phase along a path from a relaxed non-polar structure, at 0 K", "program": "The DFT code, with our own scripts for that structure, the path, the branch and the barrier", "known_error": "In our tests on 22 ferroelectric phases, the polarisation at 0 K was typically 28% from the one measured at finite temperature and usually too high, by half or more in all five with barriers under 5 meV per atom. At worst it was 6.6 times the measured one in SrBi₂Ta₂O₉ and 3.5 times in Sn₂P₂S₆, or 1.9 and 2.3 times other published values, which we took up only after seeing those misses. No measurement tests the barrier or the field."}, "notes": ["The polarisation is the change from the reference, a non-polar structure halfway to the reversed crystal, on the one branch that the Berry phase follows over 11 points of a path from there to the crystal, which are interpolated and not relaxed. It is the charge that this route carries, and one that moves other atoms, or turns whole molecules, can give another size or the opposite sign.", "The reference was relaxed with its symmetry held, and is given with its own axes, origin and order of sites.", "The shifts of the crystal's sites run from the reference to the crystal, and are measured from the mean of the O atoms.", "The reference is the top of the path. Another route could be easier.", "The ideal field comes from the path's steepest slope of the energy against the polarisation, with the whole crystal turning over at once. Real crystals switch at far lower fields, by moving the walls between domains, if they don't break down first.", "Of six far references that were found, DFT was given only the two that a learned potential, PET-OMat, chose after relaxing each itself. No value here is the potential's.", "Beside a near reference, a far one is taken for the top of the polar well only where a firm path with a low barrier leads to it.", "The remaining notes are on the crystal's structure and ground state.", "The gap in r²SCAN is typically 20 to 30% too narrow, by our tests."], "caution": "Some of these results are doubtful; see the notes after them.", "structure": {"cell": {"a": 8.51, "b": 18.835, "c": 5.337}, "sites": [["Ba", "4a", 0, 0.1195, 0], ["Ba", "4a", 0, 0.37, 0.4643], ["Ga", "8b", 0.2042, 0.2102, 0.4728], ["Ga", "8b", 0.216, 0.0442, 0.4935], ["O", "4a", 0, 0.0525, 0.4845], ["O", "4a", 0, 0.2205, 0.3655], ["O", "8b", 0.2101, 0.3732, 0.8515], ["O", "8b", 0.2116, 0.2107, 0.818], ["O", "8b", 0.2243, 0.4635, 0.324]], "relaxed_in": "r²SCAN", "starting_structure": "a guess, made by putting other elements into another crystal's structure, and relaxing or resizing it with learned potentials"}, "values": {"spontaneous_polarisation_μC_per_cm2": 82.3, "switching_barrier_upper_bound_meV_per_atom": 144, "polar_well_depth_upper_bound_meV_per_atom": 144, "ideal_switching_field_upper_bound_MV_per_cm": 43.7, "its_components_along_the_axes_μC_per_cm2": {"c": 82.3}, "quanta_between_branches_μC_per_cm2": {"c": 20.0}, "shifts_along_the_polarisation_Å": {"Ba1": 0.78, "Ba2": 0.59, "Ga1": 0.63, "Ga2": 0.74, "O1": 0.69, "O2": 0.06, "O3": -0.02, "O4": -0.2, "O5": -0.16}, "reference_band_gap_eV": 3.04, "reference_energy_above_the_crystal_meV_per_atom": 144, "reference_structure": {"space_group": "Cmcm", "cell": {"a": 8.698, "b": 21.521, "c": 4.24}, "sites": [["Ba", "4c", 0, 0.1265, 0.25], ["Ba", "4c", 0, 0.6288, 0.25], ["Ga", "8g", 0.209, 0.7941, 0.25], ["Ga", "8g", 0.2115, 0.9542, 0.25], ["O", "4c", 0, 0.7986, 0.25], ["O", "4c", 0, 0.9428, 0.25], ["O", "8g", 0.2018, 0.3739, 0.25], ["O", "8g", 0.2339, 0.2118, 0.25], ["O", "8g", 0.2456, 0.5386, 0.25]]}}, "ground_state": {"method": "r²SCAN", "program": "dft", "energy_above_hull_meV_per_atom": 0, "magnetic_order": "none"}, "notes_on_the_results": {"notes": ["The path has a gap at every point that was calculated.", "The search went on to far references, which take a large shear, or a shift of over 1.2 Å for some atom or 0.56 Å as a root mean square. Their paths' values are printed only for comparison, since a real crystal may well not switch by so long a route.", "A far one, in space group C222_1, lies 425 meV per atom above the crystal. Its unrelaxed path's barrier is 499 meV per atom, and it carries 62.3 μC/cm².", "A far one, in space group P-1, lies 69.3 meV per atom above the crystal. Its unrelaxed path's barrier is 614 meV per atom, and it carries 82.3 μC/cm²."]}, "run_times": {"this_property": ["r²SCAN relaxation, 5 runs (28 atoms): from 7 s (32 k-points, 2 steps) to 31 s (30 k-points, 13 steps) on 16 vCPUs (AMD EPYC), summing to 97 s.", "r²SCAN single point, 3 runs (28 atoms): from 14 s (80 k-points) to 15 s (96 k-points) on 16 vCPUs (AMD EPYC), summing to 44 s.", "r²SCAN single point with band energies, 4 runs (28 atoms): from 11 s (30 k-points, bands at 7 k-points) to 36 s (48 k-points, bands at 75 k-points) on 16 vCPUs (AMD EPYC), summing to 79 s.", "r²SCAN single point with band energies, 2 runs (28 atoms, bands at 4 k-points): 23 s (32 k-points) and 34 s (48 k-points) on 4 vCPUs (AMD EPYC).", "r²SCAN single point with Berry-phase polarisation, 17 runs (28 atoms): from 1.9 min (54 k-points) to 3.4 min (63 k-points) on 4 vCPUs (AMD EPYC), summing to 47 min.", "r²SCAN single point with Berry-phase polarisation, 19 runs (28 atoms): from 55 s to 2.4 min (both of those: 45 k-points) on 16 vCPUs (AMD EPYC), summing to 30 min.", "The learned potential PET-OMat, screening of polarisation-switching paths (28 atoms, 6 paths): 49 s on 4 vCPUs (AMD EPYC).", "Together these used 12 vCPU-hours."]}}